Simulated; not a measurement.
{"formula": "Y2Ir2Zn", "space_group": "C2/c", "property": "optical response and colour of a metal", "method": {"name": "r²SCAN", "program": "dft", "known_error": "In our tests on 21 metals, its reflectance near 633 nm missed the measured one by 4 percentage points in the median, but by 19 to 28 in copper, TiN and AuAl₂, and in an earlier test by 38 in VN."}, "notes": ["The spectrum is that of independent particles, without local fields or spin–orbit coupling. The free electrons' damping isn't calculated, but taken as 0.1 eV. The transitions between bands are smeared by 0.1 eV, and their lifetimes, which would smooth peaks and dips, are left out.", "A reflectance is a flat surface's at normal incidence, and the colour is that of its mirror reflection in daylight. They and ε are means over polarisations. The film is free-standing and has that mean ε, and the sunlight is AM1.5G. The sphere is far smaller than the wavelength, and a value for a range is a mean over photon energy.", "The lowest plasmon is taken as the first energy at which ε₁ rises through zero with an ε₂ under 2, or under 5 if that zero is sharp. The strongest peak of energy loss can lie far higher. Over 8 eV ε₁ often grazes zero, so the plasmon can be many eV wide, and another zero could have counted. Its energy hasn't been tested against measurement."], "structure": {"cell": {"a": 9.998, "b": 5.395, "c": 7.802, "beta": 106.23}, "sites": [["Y", "8f", 0.1445, 0.1526, 0.1464], ["Ir", "8f", 0.1377, 0.3483, 0.5148], ["Zn", "4e", 0, 0.6339, 0.25]], "relaxed_in": "r²SCAN", "starting_structure": "a calculated one from the Alexandria database"}, "values": {"unscreened_plasma_energy_of_free_electrons_eV": 2.46, "least_unscreened_plasma_energy_over_polarisations_eV": 2.26, "polarisation_of_plasmon_and_onset": "in the direction in which the crystal conducts best", "lowest_plasmon_eV": 12.64, "interband_onset_eV": null, "reflectance_percent": {"450 nm": 47, "550 nm": 48, "633 nm": 52, "650 nm": 52}, "permittivity_at_633_nm": {"ε1": 1.3, "ε2": 19}, "interband_ε2": {"0.5 eV": 47, "0.75 eV": 34, "1 eV": 33, "1.25 eV": 27, "1.5 eV": 25, "2 eV": 18, "3 eV": 15, "5 eV": 7.3}, "colour_CIELAB": {"L*": 75, "a*": 1, "b*": 1, "C*": 1}, "sunlight_absorbed_by_an_opaque_piece_percent": 47, "daylight_through_a_10_nm_film_percent": 26, "width_of_hyperbolic_range_eV": 0.0, "absorption_of_a_small_sphere_in_water_um2_per_um3": {"400 to 700 nm": 14, "700 to 1350 nm": 5.0}, "mean_interband_ε2_from_800_to_2500_nm": 32}, "ground_state": {"method": "r²SCAN", "program": "dft", "energy_above_hull_meV_per_atom": 23, "magnetic_order": "none"}, "notes_on_the_results": {"notes": ["The free electrons' plasma energy is 2.46 eV (2.7 at 4° from c, 2.4 along b and 2.3 nearly perpendicular to the bc plane). The plasmon is given for light polarised in the direction in which the crystal conducts best. That polarisation's ε₁ first rises through zero at 0.65 eV, but with an ε₂ of 39 that is too damped to count as a plasmon. The lowest zero that is sharp, or has little loss, is the plasmon at 12.64 eV.", "For light polarised in the direction in which the crystal conducts best, the ε₂ of the transitions between bands is already over 1 at 0.3 eV, the lowest energy that is looked at, so no onset is given. A clear window, in which it stays under 1 just above the plasmon, is looked for only where the plasmon lies under 5 eV.", "At 633 nm, by axis, ε is −3.2 + 21i at 34° from a, 3.1 + 19i at 50° from c and 4.1 + 17i along b. Depending on the polarisation, the reflectance runs from 47 to 57%, a contrast of 10 points.", "The absorption of a small sphere of it in water has no strong, clear peak between 0.5 and 5 eV, but rises to 68 μm² per μm³ by 5 eV. The sphere's plasmon needs ε₁ near −3.5 and a small ε₂.", "From 1.73 eV to 3.81 eV, ε₁ is negative for one polarisation and positive for another, and that is the widest of several such stretches. But to count as hyperbolic it has to be larger in size than ε₂ in both, and no such range is 0.05 eV wide. Within that stretch it comes nearest at 2.96 eV, where ε is −2.6 + 14i at 21° from c and 4.8 + 15i along b.", "The remaining notes are on the crystal's structure and ground state.", "The crystal lies 23 meV per atom above another structure of this formula, one from OQMD in space group Immm."]}, "run_times": {"this_property": ["r²SCAN single point with independent-particle optics (10 atoms, 300 k-points, 150-point k-mesh for the optics, 168 bands, k·p interpolation between the k-points): 35 s on 16 vCPUs (AMD EPYC)."]}}